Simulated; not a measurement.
{"formula": "La2CuPtO6", "space_group": "C2/m", "property": "a calculation that gave no result", "of": {"calculation": "magnetocrystalline anisotropy", "settings": {"functional": "r2SCAN", "self-consistent": false}}, "method": {"name": "magnetocrystalline anisotropy, for the crystal as relaxed in r²SCAN+U (U = 3 eV on Cu)", "program": "dft"}, "notes": ["The remaining notes are on the crystal's structure and ground state.", "In our tests on ten oxides and oxychlorides of divalent Cu, the gap in r²SCAN with a U missed measured ones by 0.4 eV on average, and was from 1.0 too narrow to 0.4 too wide.", "r²SCAN+U can choose the wrong magnetic order, or give one to a crystal that really has none.", "Where Cu is beyond divalent, the gap and the moments can be false: r²SCAN with a U gave both to LaCuO₃, whose films are paramagnetic metals (Wang et al., arXiv:2504.07369, 2025)."], "structure": {"cell": {"a": 9.981, "b": 5.413, "c": 5.542, "beta": 122.47}, "sites": [["La", "4i", 0.2521, 0, 0.7653], ["Cu", "2a", 0, 0, 0], ["Pt", "2d", 0, 0.5, 0.5], ["O", "4i", 0.2649, 0, 0.3529], ["O", "8j", 0.0583, 0.2496, 0.8121]], "relaxed_in": "r²SCAN+U (U = 3 eV on Cu)", "starting_structure": "a calculated one from the Alexandria database"}, "ground_state": {"method": "r²SCAN+U", "program": "dft", "energy_above_hull_meV_per_atom": 10, "magnetic_order": "antiferromagnetic"}, "notes_on_the_results": {"notes": ["The anisotropy is not settled, since second variation couldn't be solved, and self-consistent runs alone aren't made for an order of so low a symmetry. The finest k-mesh has 75 points, with a smearing of 0.05 eV.", "The remaining notes are on the crystal's structure and ground state.", "The crystal lies 10 meV per atom above another structure of this formula, one built by analogy with a form of La₂CuSnO₆, in space group P2_1/m."]}, "run_times": {"this_calculation": ["r²SCAN single point with force-theorem magnetic anisotropy, stopped by an error (20 atoms, 40 k-points, spin-polarised): 36 s on 16 vCPUs (AMD EPYC).", "r²SCAN single point, 2 runs (20 atoms, spin-polarised): 20 s (40 k-points) and 34 s (75 k-points) on 16 vCPUs (AMD EPYC).", "pymatgen, Ewald sums of magnetic dipoles: 1 s on 4 vCPUs (AMD EPYC).", "Together these used 24 vCPU-minutes."]}}